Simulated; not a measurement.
{"material": "amorphous Sb₃₆Te₃₉Se₂₅", "nominal_atomic_percent": {"Sb": 36.0, "Se": 25.0, "Te": 39.0}, "how_its_cells_were_made": "A learned potential (a NEP) cooled 6 melts of about 100 atoms (starting temperature 1200 K) at 0.7 K/ps, under 0.3 GPa, and another, PET-MAD, annealed them. VASP, in r²SCAN+rVV10 without spin, then relaxed each glass's atoms and volume at 0 K. The melts were cooled under a load, which was chosen to bring six trial glasses near their measured densities. So fast a quench leaves more disorder than a real glass has, and the composition may really crystallise or unmix.", "remarks": ["Some of these results are doubtful; see the notes after them."], "cell": "Number 1 of 5. One cell's values scatter about the glass's.", "atoms_in_the_cell": {"Sb": 36, "Se": 25, "Te": 39}, "structure": {"method": "A learned potential's quench, last relaxed in r²SCAN+rVV10 by our DFT code.", "cubic_cell_side_angstrom": 14.979, "positions_angstrom": {"Sb": [[14.74, 8.96, 1.93], [11.21, 11.34, 0.42], [9.28, 14.18, 7.92], [6.63, 3.17, 3.35], [4.01, 2.16, 0.76], [1.9, 13.75, 7.49], [2.98, 6.84, 10.43], [8.06, 4.69, 12.96], [10.28, 8.26, 3.39], [13.69, 10.62, 6.01], [13.53, 6.54, 5.22], [3.78, 1.17, 4.48], [10.26, 4.32, 1.31], [2.38, 8.73, 13.93], [9.94, 1.73, 4.72], [9.9, 12.33, 4.38], [13.09, 14.7, 6.4], [12.08, 7.54, 14.59], [8.05, 3.04, 8.62], [5.61, 10.37, 6.72], [0.7, 8.21, 8.37], [0.88, 1.21, 13.92], [5.88, 12.81, 11.96], [9.5, 11.68, 10.91], [8.19, 7.17, 9.59], [14.04, 2.27, 3.1], [5.43, 5.93, 6.76], [7.11, 11.89, 0.63], [5.65, 14.38, 8.0], [11.56, 4.29, 9.85], [3.53, 12.84, 13.7], [11.89, 8.73, 9.64], [0.5, 5.15, 0.42], [5.22, 2.29, 11.07], [3.84, 10.45, 2.48], [11.73, 0.73, 14.91]], "Se": [[9.49, 2.95, 10.82], [5.87, 8.17, 8.31], [6.54, 2.62, 13.31], [11.44, 7.96, 5.78], [3.08, 0.31, 12.8], [12.78, 6.73, 1.94], [13.16, 2.83, 0.52], [3.57, 14.37, 9.48], [10.42, 3.85, 13.72], [6.77, 11.97, 8.48], [2.42, 3.83, 14.21], [10.22, 13.62, 12.65], [6.99, 0.57, 10.11], [1.9, 1.43, 7.07], [13.8, 9.55, 14.49], [4.22, 3.97, 2.66], [14.36, 10.52, 8.57], [5.38, 12.54, 2.54], [9.36, 12.99, 1.53], [6.75, 14.02, 14.17], [5.73, 0.71, 2.69], [6.1, 4.4, 9.75], [11.81, 0.01, 4.12], [1.95, 7.26, 1.19], [11.65, 10.43, 11.64]], "Te": [[1.44, 11.31, 1.22], [7.81, 6.17, 4.56], [9.45, 1.59, 1.69], [9.63, 8.93, 0.16], [7.37, 10.41, 12.36], [1.76, 11.47, 11.9], [11.15, 12.21, 7.17], [13.81, 6.1, 8.03], [0.83, 4.48, 3.12], [10.88, 1.55, 7.58], [2.96, 10.61, 7.8], [5.92, 7.29, 2.84], [7.65, 5.34, 0.77], [9.37, 9.46, 8.48], [14.62, 2.33, 6.14], [0.04, 1.93, 10.22], [14.92, 12.94, 4.9], [3.8, 10.28, 10.46], [13.9, 14.17, 10.14], [13.33, 3.27, 11.89], [4.07, 7.65, 4.92], [10.83, 6.62, 11.3], [3.9, 13.39, 5.48], [4.9, 9.54, 0.01], [4.31, 6.85, 12.88], [11.27, 14.88, 10.69], [0.69, 8.7, 5.22], [14.15, 13.74, 13.58], [1.72, 0.61, 1.62], [13.35, 13.77, 1.27], [8.23, 10.07, 4.33], [0.41, 7.55, 11.29], [2.6, 5.32, 7.11], [5.72, 2.58, 6.04], [2.41, 4.12, 9.65], [9.25, 5.47, 7.59], [12.0, 3.85, 4.48], [7.96, 14.29, 5.31], [12.15, 10.49, 3.0]]}}, "density": {"method": "The volume that VASP's r²SCAN+rVV10 gave after the learned potential's quench.", "known_error": "It was about 4% under the measured density in 32 chalcogenide glasses and films.", "g_per_cm3": 5.6}, "thermal_conductivity": {"method": "Calculated by the harmonic theory of Allen and Feldman, in r²SCAN+rVV10 without spin, by our plane-wave PAW DFT code. That relaxed the cell's atoms again at its volume, to 0.003 eV/Å, and found its force constants by perturbation theory, at 300 eV and Γ. They were interpolated to 4×4×4 wavevectors, with the long-ranged forces of the Born charges. A mode's diffusivity sums its couplings to the others by the heat flux, and we gave that sum's delta function a Gaussian's standard deviation of 0.28 meV, which is four spacings of the lower half of the modes. The modes have Bose–Einstein statistics, and the structure is frozen at every temperature. Anharmonicity, the long free paths of sound waves, any electrons' heat and a film's interfaces are left out.", "known_error": "It usually reads low, and it failed its check on changes. For about 35 chalcogenide glasses and films at room temperature, it gave a median of about 0.75 of the measured value, and 0.6 to 1.15 for eight in ten. Most bulk selenides read about 0.7, as did Ge₂Sb₂Te₅, the best-measured film, while one laboratory's films and two Te-rich glasses mostly read high. It followed the changes among bulk Ge–Ga–Se glasses, but among like tellurides it did worse than assuming none. Other temperatures are unchecked, and many such glasses soften or crystallise below 600 K.", "cautions": ["Some of these results are doubtful; see the notes after them."], "at_300_k_w_per_m_k": 0.161, "along_x_y_and_z_at_300_k_w_per_m_k": [0.168, 0.165, 0.149], "by_temperature_w_per_m_k": {"100 K": 0.149, "150 K": 0.156, "200 K": 0.159, "250 K": 0.16, "300 K": 0.161, "400 K": 0.162, "500 K": 0.162, "600 K": 0.162}, "notes_on_the_results": {"cautions": ["In this cell, some interpolated modes away from Γ are imaginary, and are left out."]}}, "dielectric_response": {"method": "Perturbation theory in r²SCAN+rVV10 by our DFT code, on one shifted k-point, with the ions' part from the harmonic modes at Γ. One soft mode can dominate that part in a cell.", "known_error": "These weren't checked against measurements, and defect levels in a quenched cell's gap can inflate them. In 99 chalcogenide cells the electronic constant was a median 6% above that of a method in VASP, and the static one 9%. In this cell, the program warned that the k-points may be too few for this response.", "electronic_dielectric_constant": 15.7, "static_dielectric_constant": 53.0, "mean_born_charges_e": {"Sb": 3.54, "Se": -2.48, "Te": -1.68}}, "notes_on_the_results": {"remarks": ["1 of the 6 melts ended with crystallites or stacked layers, and is left out."]}, "run_times": ["r²SCAN+rVV10 relaxation, perturbation theory with a field and Allen–Feldman sums in our DFT code (100 atoms): 3,535 s on 16 vCPUs (AMD EPYC)."]}